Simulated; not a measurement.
{"formula": "NbNiZn2", "space_group": "P4/mmm", "property": "electric field gradients and quadrupole couplings", "method": {"name": "r²SCAN", "program": "our DFT code", "known_error": "In our tests on 74 crystals, none a known magnet or with a U, 83 quadrupole couplings lay typically 10% from the measured ones, but small ones can be far off, and in four salts with nearly degenerate d orbitals Fe's Mössbauer splittings were mostly 1.6 to 3 times too large."}, "notes": ["The gradients are for atoms at rest. Vzz is the tensor's principal value of largest size. A coupling is the size of eQVzz/h, for the isotope's tabulated quadrupole moment Q (Stone, IAEA, INDC(NDS)-0833, 2021).", "The gradient at Ni is less sure than the known error says. In our repeats of gradients over 0.3 × 10²¹ V/m² that passed our other checks, our DFT code's and VASP's sizes differed by over a quarter at 17 of 48 sites of Ni and 12 of 44 of Ir, against 4% of all others.", "The gradients are those of the magnetic state, whose order, uneven filling of the orbitals or slight distortion can give a site a gradient or an asymmetry that the structure's symmetry forbids. Where it makes a site's atoms differ, the largest is given. An NQR line leaves out the hyperfine field of that order, which would split it."], "caution": "Some of these results are doubtful; see the notes after them.", "structure": {"cell": {"a": 2.857, "c": 6.726}, "sites": [["Nb", "1a", 0, 0, 0], ["Ni", "1b", 0, 0, 0.5], ["Zn", "2h", 0.5, 0.5, 0.2881]], "relaxed_in": "r²SCAN", "starting_structure": "a calculated one from the Alexandria database"}, "values": {"sites": {"Nb": {"Vzz_1e21_V_per_m2": 6.26, "asymmetry": 0.0, "Vzz_axis": "along c", "isotope": "93Nb", "quadrupole_coupling_size_MHz": 48.5, "highest_NQR_line_MHz": 8.08}, "Ni": {"Vzz_1e21_V_per_m2": 0.77, "asymmetry": 0.0, "isotope": "61Ni", "quadrupole_coupling_size_MHz": 3.03, "highest_NQR_line_MHz": 1.51}, "Zn": {"Vzz_1e21_V_per_m2": -2.01, "asymmetry": 0.0, "isotope": "67Zn", "quadrupole_coupling_size_MHz": 5.94, "highest_NQR_line_MHz": 1.78}}}, "ground_state": {"method": "r²SCAN", "program": "our DFT code", "energy_above_hull_meV_per_atom": 95, "magnetic_order": "ferromagnetic"}, "notes_on_the_results": {"notes": ["By Löwdin's projections, Nb's d orbitals hold 4.79 electrons, and dxy + dx²−y² − (dxz + dyz)/2 − dz² is +0.13, with z along the axis of Vzz. These counts move charge from anions to cations, so they compare only between sites with like neighbours, and to about 0.03 electron. A positive imbalance makes Vzz more positive, but uneven p orbitals, which aren't counted, often outweigh it.", "At Ni and Zn, a coarser mesh of k-points may change the gradient by up to a quarter, or by 0.04 × 10²¹ V/m² where it is small.", "The remaining notes are on the crystal's structure and ground state.", "DFT often gives a metal weak moments that the real one lacks, so this one's may not be real."]}, "run_times": {"this_property": ["Our DFT code, r²SCAN single point with electric field gradients, 2 runs (4 atoms, spin-polarised): 70 s (7,056 k-points) and 3.0 min (18,502 k-points) on 16 vCPUs (Intel Xeon).", "Our DFT code, r²SCAN single point (4 atoms, 3,888 k-points, spin-polarised): 4.2 min on 4 vCPUs (Intel Xeon).", "Together these used 84 vCPU-minutes."]}}